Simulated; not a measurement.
{"formula": "Mg3PdAu2Ga3", "space_group": "P-62m", "property": "Bader charges", "method": {"name": "r²SCAN, with Bader's analysis of the density", "program": "our DFT code", "known_error": "In our tests on over 100 crystals, our DFT code's and VASP's mean charges of an element differed by 0.01 e in the median, and by about 0.3 e at most, in perchlorates, where our DFT code's match a calculation with all the electrons."}, "notes": ["A Bader charge is not an oxidation state: in a salt it's usually smaller, and in an alloy it also counts how the atoms share the space.", "Our own script averages the atoms' charges, and gives any maximum of the density on a bond between two like atoms of a non-metal or metalloid to those atoms.", "Electrons between the atoms, as in an electride, count as an atom's unless the density has a maximum there.", "The values leave out spin–orbit coupling."], "structure": {"cell": {"a": 7.364, "c": 3.284}, "sites": [["Mg", "3f", 0.381, 0, 0], ["Pd", "1a", 0, 0, 0], ["Au", "2d", "1/3", "2/3", 0.5], ["Ga", "3g", 0.7251, 0, 0.5]], "relaxed_in": "r²SCAN", "starting_structure": "a calculated one from the Open Quantum Materials Database"}, "values": {"mean_charges_e": {"Mg": 1.61, "Pd": -1.28, "Au": -1.76, "Ga": -0.02}, "mean_basin_volumes_Å3": {"Mg": 5.9, "Pd": 22.4, "Au": 29.6, "Ga": 18.3}}, "ground_state": {"method": "r²SCAN", "program": "our DFT code", "energy_above_hull_meV_per_atom": 0, "magnetic_order": "none"}, "run_times": {"this_property": ["Our DFT code, r²SCAN single point with Bader charges (9 atoms, 735 k-points): 36 s on 4 vCPUs (AMD EPYC)."]}}